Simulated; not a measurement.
{"formula": "YScMgAg", "space_group": "F-43m", "property": "relaxed structure and formation energy", "method": {"name": "r²SCAN", "program": "dft", "known_error": "On alloys and other crystals with few anions or none in our tests, it missed measured formation enthalpies by 0.05 eV per atom and volumes by 1.5% on average. Its competing phases and elements may have used any of our builds. Put on one zero, their energies agreed within 0.13 meV per atom in nine of ten, but about one magnetic run in fifty ended in another state."}, "notes": ["A learned potential took the relaxation's first steps, and DFT finished it. No distortion of lower symmetry was looked for, except any that an order of spins or orbitals brings, so the crystal may be unstable against one.", "The hull is built from a list of measured and predicted phases of these elements, in the same method. Most of those were relaxed by a learned potential and then loosely by DFT, which in a few left the potential's cell as it was.", "In our tests the cohesive energies of 22 transition metals missed by 0.4 eV per atom on average, and a compound carries its elements' errors in proportion.", "The states at the Fermi level are averaged over about 0.1 eV.", "Our list of phases has no other structure of this formula, so none was compared."], "structure": {"cell": {"a": 7.216}, "sites": [["Y", "4a", 0, 0, 0], ["Sc", "4b", 0.5, 0.5, 0.5], ["Mg", "4c", 0.25, 0.25, 0.25], ["Ag", "4d", 0.75, 0.75, 0.75]], "relaxed_in": "r²SCAN", "before_relaxation": {"source": "a calculated one from the Alexandria database", "space_group": "F-43m", "cell": {"a": 7.23}, "sites": [["Y", "4a", 0, 0, 0], ["Sc", "4b", 0.5, 0.5, 0.5], ["Mg", "4c", 0.25, 0.25, 0.25], ["Ag", "4d", 0.75, 0.75, 0.75]]}}, "values": {"formation_energy_eV_per_atom": -0.121, "energy_above_hull_meV_per_atom": 92, "cohesive_energy_eV_per_atom": 3.3, "band_gap_eV": 0.0, "states_at_fermi_level_per_eV_per_atom": 0.9, "unenhanced_sommerfeld_coefficient_mJ_per_K2_per_mol_of_atoms": 2.12, "density_g_per_cm3": 4.7, "volume_Å3_per_atom": 23.48, "magnetic_order": "none", "dimensions_of_bonding": 3, "is_polar": false, "nearest_neighbours_Å": {"Sc–Mg": 3.12, "Y–Ag": 3.12}, "neighbours": {"Y": "4 Ag at 3.12 Å, 4 Mg at 3.12 Å and 6 Sc at 3.61 Å", "Sc": "4 Mg at 3.12 Å, 4 Ag at 3.12 Å and 6 Y at 3.61 Å", "Mg": "4 Sc at 3.12 Å, 4 Y at 3.12 Å and 6 Ag at 3.61 Å", "Ag": "4 Y at 3.12 Å, 4 Sc at 3.12 Å and 6 Mg at 3.61 Å"}, "lowest_mixture_of_other_formulas": [{"formula": "YMgAg", "space_group": "P-62m", "share_of_atoms": 0.75, "formation_energy_eV_per_atom": -0.284, "structure_is_from": "the Materials Project"}, {"formula": "Sc", "share_of_atoms": 0.25}], "energy_above_that_mixture_meV_per_atom": 92}, "notes_on_the_results": {"notes": ["The formation energy is relative to hcp Y (ferromagnetic in r²SCAN, unlike the real metal; the moments lower that metal by about 40 meV per Y atom), hcp Sc (ferromagnetic in r²SCAN, unlike the real metal; the moments lower that metal by about 40 meV per Sc atom), hcp Mg and fcc Ag.", "No lower state came from starting with parallel or opposed spins."]}, "run_times": {"relaxation_and_ground_state": ["The learned potential PET-MAD, first guess at the structure, which DFT may not use (4 atoms): 10 s on 4 vCPUs (Intel Xeon).", "r²SCAN single point, 9 runs: from 4 s (4 atoms, 8×8×8 k-mesh, light settings) to 39 s (8 atoms, 256 k-points, spin-polarised, light settings) on 4 vCPUs (Intel Xeon), summing to 1.8 min.", "r²SCAN relaxation, 2 runs (4 atoms): 13 s (432 k-points, 4 steps) and 28 s (13×13×13 k-mesh, 3 steps) on 4 vCPUs (Intel Xeon).", "r²SCAN single point with band energies (4 atoms, 8×8×8 k-mesh, bands at 96 k-points): 14 s on 4 vCPUs (Intel Xeon).", "Together these used 11 vCPU-minutes."]}}